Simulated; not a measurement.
{"formula": "Ca3Zn", "space_group": "Cmcm", "property": "electron–phonon coupling and superconductivity", "method": {"name": "An attempt at harmonic phonons and their coupling to the electrons by linear response in r²SCAN, without spin–orbit coupling, and then at the isotropic Eliashberg equations, with an assumed μ* of 0.13, the conventional value (arXiv:cond-mat/9604124), which we take at the phonons' root mean square energy", "program": "dft", "known_error": "In our tests on 39 superconductors it gave 0.3 to 5.5 times the measured transition temperature, and typically 1.3 times, on 20 its λ was typically 1.5 times the value inferred from experiment, and a few metals that hardly superconduct, or don't, got transitions of up to 12 K."}, "caution": "Some of these results are doubtful; see the notes after them.", "structure": {"cell": {"a": 4.094, "b": 13.228, "c": 10.137}, "sites": [["Ca", "4c", 0, 0.0719, 0.25], ["Ca", "8f", 0, 0.3558, 0.0632], ["Zn", "4c", 0, 0.7459, 0.25]], "relaxed_in": "r²SCAN", "starting_structure": "a calculated one from the Materials Project"}, "values": {"electron_phonon_coupling_lambda": null, "superconducting_temperature_K": null}, "ground_state": {"method": "r²SCAN", "program": "dft", "energy_above_hull_meV_per_atom": 1, "magnetic_order": "ferromagnetic", "kind_of_order_is_decided_in_this_method": false}, "notes_on_the_results": {"notes": ["No value is given. The ground state has moments, which a run in PBEsol didn't keep, and this calculation is of the crystal without them.", "The run's numbers follow all the same. They may be far off.", "The DFT code relaxed the crystal again in r²SCAN, where its volume is 0.1% larger. Linear response gave its harmonic phonons and their coupling to the electrons, on a mesh that stands for a supercell 12 Å wide. The electrons' smearing of 0.4 eV, with which the phonons were calculated, can hide a weak charge-density wave. For the sums over the Fermi surface, the phonons and their coupling were interpolated onto a much denser mesh.", "Coupling: λ = 0.32, with 1.04 states per eV per atom at r²SCAN's Fermi level. The phonons that couple have a logarithmic mean of 9.4 meV and a root mean square of 12.2 meV, so λ⟨ω²⟩ = 47 meV². That product goes inversely as the mass of the atoms that move, so it weighs light atoms most, and compares the strength of scattering only between crystals of like masses. The highest phonon is 21.4 meV.", "Phonons under 9.3 meV give half of λ. By wavevector, the 43% of the zone that couples most strongly gives half. The three lowest of the 24 branches give 37%. By the atoms that move, Ca gives 0.20 and Zn gives 0.12.", "Transition: the isotropic Eliashberg equations give none down to 0.1 K with an assumed repulsion of μ* = 0.13, or even 0.10.", "The coupling makes the electrons 1 + λ = 1.32 times as heavy, and with that their heat capacity over the temperature is γ = 12.99 mJ/(mol K²) per formula unit. The bands alone give a plasma energy of E = 3.5 eV and a Fermi speed of v = 0.40 × 10⁶ m/s, in the mean over directions. With no isotropic transition, no gap, penetration depth or coherence length is given.", "With an eighth of the points on the mesh for the Fermi surface, λ comes out 1% higher. The full mesh's density of states is within 3% of the converged one. The phonons' own mesh wasn't refined. At q = (0, 0, 0.5), q = (0, 1, 0), q = (0.5, 0.5, 0) and q = (0.5, 0.5, 0.5) in the reciprocal axes of the cell that is given, where a distortion would double the primitive cell, the phonons are merely interpolated, so an instability there could be missed.", "The remaining notes are on the crystal's structure and ground state.", "The magnetic order is undecided, since a rougher run with opposed spins, which are slight within the atomic spheres, ended near or below parallel spins and wasn't followed up. DFT often gives a metal weak moments that the real one lacks, so this one's may not be real."]}, "run_times": {"this_property": ["r²SCAN single point (8 atoms, 48 k-points): 8 s on 4 vCPUs (AMD EPYC).", "r²SCAN relaxation, 2 runs (8 atoms): 9 s (144 k-points, 4 steps) and 13 s (320 k-points, 5 steps) on 16 vCPUs (AMD EPYC).", "r²SCAN DFPT electron–phonon coupling with its ground state, Boltzmann resistivity and Eliashberg equations (8 atoms, 162 k-points, 6-point q-mesh, 3,072-point fine k- and q-mesh): 23 min on 60 vCPUs (AMD EPYC).", "Together these used 24 vCPU-hours."]}}